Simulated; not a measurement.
{"formula": "Nb2O5", "space_group": "C2/m", "property": "point defect", "of": {"defect": "Cr on Nb's site"}, "method": {"name": "HSE06 supercell at one k-point, with the atoms relaxed from where r²SCAN left them after a search in PBEsol, and corrected for its size, with r²SCAN's changes of energy in a larger supercell of 140 atoms", "program": "VASP 6.6.1, with our DFT code for the band gap and the permittivities, and pydefect 0.10.1 for the correction", "known_error": "Twelve levels of V to Ni in five semiconductors, none an oxide or halide, lay 0.2 eV too near the valence band on average and up to 0.75; those tests had no larger supercell and no relaxation in the hybrid."}, "notes": ["Charges from +1 to −3 were calculated, in a supercell of 63 atoms whose images lie 9.5 Å apart. There, at one mean-value k-point, away from Γ, VASP relaxed 33 defect structures with PBEsol, and then, with r²SCAN, the best at each charge that the defect held. A relaxation stops, often at its first step in the second functional, once it is predicted to gain under 4 meV more in the first or 8 meV in the second, and that gain is counted. One that runs out of steps may have up to 50 meV left. The size correction (after Kumagai and Oba) uses a static permittivity of 12 to 27 by axis.", "Where Cr has a partly filled d or f shell, its levels are less sure, since its starting structures and spins are r²SCAN's, and a hybrid too can misplace such a shell.", "Only the nearest neighbours are listed, so longer bonds may be left out.", "In such a compound of Nb, HSE06's gap may be too wide as well as too narrow, and the levels' depths err with it.", "The remaining notes are on the crystal's structure and ground state.", "The gap in r²SCAN is typically 20 to 30% too narrow, by our tests."], "caution": "The crystal's structure or ground state is in some doubt; see the notes after the results.", "structure": {"cell": {"a": 12.895, "b": 3.824, "c": 3.983, "beta": 90.7}, "sites": [["Nb", "4i", 0.1463, 0, 0.0664], ["O", "2a", 0, 0, 0], ["O", "4i", 0.1487, 0, 0.512], ["O", "4i", 0.3152, 0, 0.996]], "relaxed_in": "r²SCAN", "starting_structure": "a calculated one from the Materials Project"}, "values": {"host_band_gap_eV": 3.81, "stable_charges": [1, 0, -1, -2], "transition_levels": [{"charges": "+1/0", "above_valence_band_eV": 0.65, "below_conduction_band_eV": 3.16}, {"charges": "0/-1", "above_valence_band_eV": 1.95, "below_conduction_band_eV": 1.86}, {"charges": "-1/-2", "above_valence_band_eV": 2.49, "below_conduction_band_eV": 1.32}], "capture_of_a_carrier": {"charge_before": -1, "captures": "hole", "zero_phonon_line_eV": 1.95, "relaxation_energy_eV": 1.01, "mean_phonon_energy_meV": 86, "huang_rhys_factor": 11.8, "classical_barrier_to_nonradiative_capture_eV": 0.22, "emission_peak_if_radiative_eV": 0.94, "emission_width_at_300_K_eV": 0.72}}, "ground_state": {"method": "r²SCAN", "program": "our DFT code", "energy_above_hull_meV_per_atom": 8, "magnetic_order": "none"}, "notes_on_the_results": {"notes": ["VASP then relaxed the perfect cell and five of the defect's structures in HSE06, on the same lattice. The perfect cell's atoms moved by up to 0.03 Å, which gained 0.10 eV, and the defect's structures were given the same moves beforehand. The valence-band top is the perfect cell's highest level, moved by r²SCAN's step from its k-point to the true top. The gap of 3.81 eV is HSE06's by our DFT code on r²SCAN's structure, plus the 0.09 eV by which relaxing widened it at the cell's k-point.", "With r²SCAN, VASP also relaxed the states that are stable or nearly so in a larger supercell, of 140 atoms whose images lie 12.9 Å apart, and corrected them likewise. That changed their energies by +0.10 eV at +1, +0.06 eV at 0, +0.06 eV at −1 and +0.13 eV at −2. HSE06 wasn't run in that cell, and its energies at those charges are given the same changes.", "As the Fermi level rises through the gap, the defect's charge goes from +1 to 0, then −1, then −2. (+1/0) lies 0.65 eV above the valence-band top and 3.16 eV below the conduction-band bottom. (0/−1) lies 1.95 eV above the valence-band top and 1.86 eV below the conduction-band bottom. (−1/−2) lies 2.49 eV above the valence-band top and 1.32 eV below the conduction-band bottom.", "Counting from the valence-band top, the study from r²SCAN's energies, in HSE06's gap of 3.72 eV on r²SCAN's structure, has (+1/0) at 1.17 eV; (0/−1) at 2.35 eV; (−1/−2) at 2.73 eV.", "At a charge of +1, it has 4 O at 1.56 to 1.87 Å, where Nb had 4 O at 1.76 to 1.99 Å. At a charge of 0, with one unpaired electron and 76% of the atoms' spin on one Cr, it has 4 O at 1.56 to 1.92 Å, where Nb had 4 O at 1.76 to 1.99 Å. At a charge of −1, with two unpaired electrons and 86% of the atoms' spin on one Cr, it has 4 O at 1.66 to 1.95 Å, where Nb had 4 O at 1.76 to 1.99 Å. At a charge of −2, with three unpaired electrons and 92% of the atoms' spin on one Cr, it has 6 O at 1.86 to 2.19 Å, where Nb had 6 O at 1.76 to 2.22 Å.", "The defect's own relaxation in HSE06 gained 0.05 eV at +1, 0.03 eV at 0, 0.03 eV at −1, 0.06 eV at −2 and 0.43 eV at −3.", "At a charge of −1 the defect can capture a hole from the valence-band top, which frees 1.95 eV. The atoms then move, by 1.9 amu^½ Å in mass-weighted distance, and give 1.01 eV to phonons, so the emission peaks at 0.94 eV. Of that relaxation, 0.31 eV is the correction for the cell's size, mostly for the ions' polarisation beyond it. The motion and its forces are only those within the cell. By the forces that set off that motion, the phonons' mean energy is 86 meV, and so the Huang–Rhys factor is 12. That makes the band 0.69 eV wide at half its height in the cold, and 0.72 eV at 300 K. The two states' parabolas cross 0.22 eV up, which is the classical barrier to capture without light. Any error in HSE06's gap passes into these energies. Stiff modes rule the phonons' mean energy, so the Huang–Rhys factor is a lower bound. This isn't the light of a transition within Cr's own d or f shells, which wasn't calculated. In our one test, HSE06 put the emission of C in GaN 0.6 eV too low.", "The remaining notes are on the crystal's structure and ground state.", "The crystal lies 8 meV per atom above another structure of this formula, a measured one (COD 1528678) in space group C2/c."]}, "run_times": {"this_property": ["Our DFT code, r²SCAN single point (7 atoms, 100 k-points): 2 s on 4 vCPUs (AMD EPYC 9R45).", "Our DFT code, HSE06 single point with band energies (7 atoms, 100 k-points, bands at 3 k-points): 19 s on 16 vCPUs (AMD EPYC).", "Our DFT code, r²SCAN single point with band energies (7 atoms, 192 k-points, bands at 4 k-points): 5 s on 4 vCPUs (Intel Xeon Platinum 8488C).", "Our DFT code, r²SCAN DFPT Γ-point phonons, permittivity and Born charges with their ground state (7 atoms, 100 k-points, further k-points of its own for the field's response): 43 s on 4 vCPUs (Intel Xeon 6975P-C).", "pydefect, finite-size charge corrections, 41 runs: 2 to 3 s each on 4 vCPUs (AMD EPYC), summing to 86 s.", "Its runs, timed or not, include those on the perfect crystal, and the semilocal search for the defect's structures."]}}